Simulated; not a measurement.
{"formula": "Ba4CaMg", "space_group": "P4/mmm", "property": "plasma frequency and Fermi velocity", "method": {"name": "r²SCAN", "program": "The DFT code and BoltzTraP2 26.3.1", "known_error": "In our tests on 28 metals, its plasma frequencies missed the measured ones by 13% in the median and were mostly too high, most of all in the magnets Fe and FeSn, at 1.7 and 2.6 times the measured."}, "notes": ["BoltzTraP2 interpolated the bands from 1776 irreducible k-points. The sums over the Fermi surface are at 300 K, without spin–orbit coupling, averaged over magnetic domains. The plasma frequency is Drude's, unscreened. All electrons are taken to have one mean free path λ, which isn't calculated. Correlations that make electrons heavier are left out.", "These are the figures of the magnetic order that is given, and can change much with that order."], "caution": "The crystal's structure or ground state is in some doubt; see the notes after the results.", "structure": {"cell": {"a": 4.433, "c": 16.691}, "sites": [["Ba", "2g", 0, 0, 0.3739], ["Ba", "2h", 0.5, 0.5, 0.1678], ["Ca", "1a", 0, 0, 0], ["Mg", "1d", 0.5, 0.5, 0.5]], "relaxed_in": "r²SCAN", "starting_structure": "a calculated one from the Alexandria database"}, "values": {"plasma_frequency_eV": 1.69, "rms_fermi_velocity_1e5_m_per_s": 2.53, "resistivity_times_mean_free_path_1e-16_ohm_m2": 45.8, "lowest_plasma_frequency_eV": 1.07, "highest_plasma_frequency_eV": 1.92, "resistivity_times_mean_free_path_along_best_axis_1e-16_ohm_m2": 36.2, "resistivity_times_mean_free_path_along_worst_axis_1e-16_ohm_m2": 97.4}, "ground_state": {"method": "r²SCAN", "program": "dft", "energy_above_hull_meV_per_atom": 22, "magnetic_order": "antiferromagnetic"}, "notes_on_the_results": {"notes": ["The plasma frequency is 1.92 eV in the ab plane and 1.07 along c, with a root mean square of 1.69. On their own k-mesh, these sums have 0.93 states per eV and atom at the Fermi level.", "The resistivity times λ is 36.2 × 10⁻¹⁶ Ω m² in the ab plane and 97.4 along c, with a harmonic mean of 45.8.", "The remaining notes are on the crystal's structure and ground state.", "DFT often gives a metal weak moments that the real one lacks, so this one's may not be real.", "In its magnetic order, a distortion shifts atoms by up to 0.02 Å, which is averaged out in the structure that is given."]}, "run_times": {"this_property": ["r²SCAN single point with band energies, 10 runs (12 atoms, 128 k-points, spin-polarised): from 45 s (bands at 44 k-points) to 3.0 min (bands at 888 k-points) on 16 vCPUs (AMD EPYC), summing to 18 min.", "BoltzTraP2, band interpolation and Boltzmann transport, 5 runs (12 atoms, 20 bands): from 3 s (44 irreducible k-points) to 16 s (1,776 irreducible k-points) on 4 vCPUs, summing to 29 s.", "Together these used 4.9 vCPU-hours."]}}